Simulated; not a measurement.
{"formula": "Na2CaHgSb2", "space_group": "Pmc2_1", "property": "relaxed structure and formation energy", "method": {"name": "r²SCAN+rVV10", "program": "our DFT code"}, "notes": ["A learned potential took the relaxation's first steps, and DFT finished it. No distortion of lower symmetry was looked for, except any that an order of spins or orbitals brings, so the crystal may be unstable against one.", "The values with spin–orbit coupling rest on a further run, with no atom moved. All the others leave it out. In our tests on six compounds, our DFT code and VASP differed by 0.01 eV per atom on average in the coupling's effect on the formation energy.", "The hull is built from a list of measured and predicted phases of these elements, in the same method. Most of those were relaxed by a learned potential and then loosely by DFT, which in a few left the potential's cell as it was.", "A label such as Na1 counts that element's sites, in the structure's order.", "Our list of phases has no other structure of this formula, so none was compared.", "Its two gaps alone don't show whether spin–orbit coupling has inverted the bands.", "With spin–orbit coupling a gap in r²SCAN+rVV10 is usually too narrow, unless the bands are inverted, so it needn't be nearer the real one than the gap without."], "caution": "Some of these results are doubtful; see the notes after them.", "structure": {"cell": {"a": 4.638, "b": 9.068, "c": 7.805}, "sites": [["Na", "2a", 0, 0.1727, 0], ["Na", "2b", 0.5, 0.076, 0.3187], ["Ca", "2a", 0, 0.4454, 0.378], ["Hg", "2b", 0.5, 0.3083, 0.7218], ["Sb", "2a", 0, 0.1544, 0.602], ["Sb", "2b", 0.5, 0.3802, 0.0962]], "relaxed_in": "r²SCAN+rVV10", "before_relaxation": {"source": "a calculated one from the Alexandria database", "space_group": "Pmc2_1", "cell": {"a": 4.698, "b": 9.22, "c": 7.889}, "sites": [["Na", "2a", 0, 0.1735, 0], ["Na", "2b", 0.5, 0.0783, 0.3168], ["Ca", "2a", 0, 0.4444, 0.3791], ["Hg", "2b", 0.5, 0.3069, 0.7222], ["Sb", "2a", 0, 0.1539, 0.5997], ["Sb", "2b", 0.5, 0.3821, 0.0968]]}}, "values": {"formation_energy_eV_per_atom": -0.682, "energy_above_hull_meV_per_atom": 0, "cohesive_energy_eV_per_atom": 2.48, "band_gap_eV": 0.26, "gap_is_direct": false, "least_direct_gap_eV": 0.29, "density_g_per_cm3": 5.36, "volume_Å3_per_atom": 27.35, "magnetic_order": "none", "formation_energy_with_spin_orbit_eV_per_atom": -0.694, "band_gap_with_spin_orbit_eV": 0.16, "least_direct_gap_with_spin_orbit_eV": 0.16, "dimensions_of_bonding": 3, "is_polar": true, "nearest_neighbours_Å": {"Hg–Sb": 2.86, "Na–Sb": 3.07, "Ca–Sb": 3.17}, "neighbours": {"Na1": "4 Sb (1 at 3.07, 2 at 3.08 and 1 at 3.11 Å), 2 Hg at 3.41 Å, 4 Na (2 at 3.51 and 2 at 3.53 Å) and 2 Ca at 3.59 and 3.85 Å", "Na2": "5 Sb (1 at 3.26, 2 at 3.28 and 2 at 3.55 Å), 4 Na (2 at 3.51 and 2 at 3.53 Å) and 2 Hg at 3.57 and 3.79 Å", "Ca": "5 Sb (1 at 3.17, 2 at 3.25 and 2 at 3.28 Å), 4 Hg (2 at 3.44 and 2 at 3.76 Å) and 2 Na at 3.59 and 3.85 Å", "Hg": "4 Sb (2 at 2.86 and 2 at 2.99 Å), 4 Na (2 at 3.41, 1 at 3.57 and 1 at 3.79 Å) and 4 Ca (2 at 3.44 and 2 at 3.76 Å)", "Sb1": "2 Hg at 2.86 Å, 6 Na at 3.07 to 3.55 Å and 1 Ca at 3.17 Å", "Sb2": "2 Hg at 2.99 Å, 3 Na (2 at 3.08 and 1 at 3.26 Å) and 4 Ca (2 at 3.25 and 2 at 3.28 Å)"}, "lowest_mixture_of_other_formulas": [{"formula": "NaHgSb", "space_group": "P6_3mc", "share_of_atoms": 0.396, "formation_energy_eV_per_atom": -0.343, "structure_is_from": "OQMD"}, {"formula": "Ca11HgSb9", "space_group": "Iba2", "share_of_atoms": 0.318, "formation_energy_eV_per_atom": -1.145, "structure_is_by_analogy": true}, {"formula": "Na3Sb", "space_group": "P6_3/mmc", "share_of_atoms": 0.26, "formation_energy_eV_per_atom": -0.56, "structure_is_from": "the Materials Project"}, {"formula": "NaHg3", "space_group": "P6_3/mmc", "share_of_atoms": 0.026, "formation_energy_eV_per_atom": -0.217, "structure_is_from": "the Materials Project"}], "energy_above_that_mixture_meV_per_atom": -30}, "notes_on_the_results": {"notes": ["With a gap as narrow as this crystal's, r²SCAN+rVV10 can put the wrong valley lowest, as it does in Ge.", "The formation energy is relative to bcc Na, fcc Ca, solid Hg and rhombohedral Sb.", "The relaxed crystal is itself among the listed phases, one from Alexandria.", "No moments survive from a start with parallel spins.", "The band gap is indirect, from the zone-boundary point k = (0, 0.5, 0) to Γ. The least direct gap lies at Γ. Here k is in the reciprocal axes of the conventional cell.", "In r²SCAN+rVV10, a gap as narrow as this crystal's is often half the real one, or less."], "on_the_method": {"known_error": "On compounds with a large volume per atom in our tests, it missed measured formation enthalpies by 0.06 eV per atom and volumes by 1.7% on average. Its competing phases and elements may have used any of our builds. Put on one zero, their energies agreed within 0.13 meV per atom in nine of ten, but about one magnetic run in fifty ended in another state."}}, "run_times": {"relaxation_and_ground_state": ["The learned potential PET-MAD, first guess at the structure, which DFT may not use (12 atoms): 14 s on 4 vCPUs (AMD EPYC).", "Our DFT code, r²SCAN+rVV10 single point, 6 runs (12 atoms): from 10 s (54 k-points) to 35 s (54 k-points, spin-polarised, light settings) on 4 vCPUs, summing to 1.9 min.", "Our DFT code, r²SCAN+rVV10 relaxation (12 atoms, 60 k-points, 5 steps): 13 s on 16 vCPUs (Intel Xeon).", "Our DFT code, r²SCAN+rVV10 single point with band energies (12 atoms, 72 k-points, bands at 102 k-points): 34 s on 16 vCPUs (Intel Xeon).", "Our DFT code, r²SCAN+rVV10 single point with band energies (12 atoms, 72 k-points, bands at 8 k-points): 13 s on 4 vCPUs (AMD EPYC).", "Our DFT code, r²SCAN+rVV10+SOC single point with band energies, 2 runs (12 atoms, 54 k-points): 21 s (with a search for the band edges over many further k-points) and 28 s (bands at 13 k-points) on 16 vCPUs (Intel Xeon).", "Together these used 35 vCPU-minutes."]}}